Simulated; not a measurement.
{"formula": "Zr", "space_group": "P6_3/mmc", "property": "Bader charges", "method": {"name": "r²SCAN, with Bader's analysis of the density", "program": "our DFT code", "known_error": "In our tests on over 100 crystals, our DFT code's and VASP's mean charges of an element differed by 0.01 e in the median, and by about 0.3 e at most, in perchlorates, where our DFT code's match a calculation with all the electrons."}, "notes": ["Sites are numbered by element in the order of the structure's list, and are given only where an element's atoms differ by 0.05 e or more.", "A Bader charge is not an oxidation state: in a salt it's usually smaller, and in an alloy it also counts how the atoms share the space.", "Our own script averages the atoms' charges, and gives any maximum of the density on a bond between two like atoms of a non-metal or metalloid to those atoms.", "Electrons between the atoms, as in an electride, count as an atom's unless the density has a maximum there.", "The remaining notes are on the crystal's structure and ground state.", "A crystal with this formula and space group has been made, but this one began from another, predicted structure, and needn't have the same arrangement of atoms."], "structure": {"cell": {"a": 3.243, "c": 10.363}, "sites": [["Zr", "2a", 0, 0, 0], ["Zr", "2c", "1/3", "2/3", 0.25]], "relaxed_in": "r²SCAN", "starting_structure": "a calculated one from the Alexandria database"}, "values": {"mean_charges_e": {"Zr": 0.02}, "charges_of_unlike_sites_e": {"Zr1": 0.18, "Zr2": -0.15}, "mean_basin_volumes_Å3": {"Zr": 23.5}, "electrons_outside_the_atoms_per_formula_unit": 0.02}, "ground_state": {"method": "r²SCAN", "program": "our DFT code", "energy_above_hull_meV_per_atom": 68, "magnetic_order": "none"}, "notes_on_the_results": {"notes": ["The density has maxima away from the nuclei, whose 0.02 electrons per formula unit belong to no atom.", "The remaining notes are on the crystal's structure and ground state.", "Another structure of this formula, a measured one (COD 9008523) in space group P6_3/mmc too but with its atoms arranged differently, lies 56 meV per atom below the crystal."]}, "run_times": {"this_property": ["Our DFT code, r²SCAN single point with Bader charges (4 atoms, 2,800 k-points): 16 s on 4 vCPUs (AMD EPYC)."]}}